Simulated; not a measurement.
{"formula": "ScCo2Ge", "space_group": "Fm-3m", "property": "magnetic ground state among collinear orders", "method": {"name": "r²SCAN", "program": "dft", "known_error": "On metals of V to Ni other than oxides and halides in our tests, it told rightly whether a magnet has a net moment or is an antiferromagnet in 82 of 96, made strong magnets' net moments 14% too large on average, and gave moments to 13 of 22 that have no magnetic order. Its competing phases and elements may have used any of our builds. Put on one zero, their energies agreed within 0.13 meV per atom in nine of ten, but about one magnetic run in fifty ended in another state."}, "notes": ["The moments are spins alone, and a site's is that within a sphere whose radius is about 0.4 of its atom's shortest bond.", "r²SCAN puts the magnetic metals Cr, Fe and Co too low in energy beside many of their compounds, so one that has been made can seem unstable, most of all where that element is among its competing phases.", "Plain r²SCAN's moments in the antiferromagnetic metals that we tested were about right where the measured ones are large, but 1 to 2 μB too high where those are about 2 μB or less. Plain r²SCAN also gives moments, small or large, to many metals that have no magnetic order."], "caution": "Some of these results are doubtful; see the notes after them.", "structure": {"cell": {"a": 5.949}, "sites": [["Sc", "4a", 0, 0, 0], ["Co", "8c", 0.25, 0.25, 0.25], ["Ge", "4b", 0.5, 0.5, 0.5]], "relaxed_in": "r²SCAN", "starting_structure": "a calculated one from the Materials Project"}, "values": {"magnetic_order": "antiferromagnetic", "kind_of_order_is_decided_in_this_method": true, "net_moment_μB_per_formula_unit": 0.0, "site_moments_μB": {"Co": [1.15, -1.15]}, "list_of_orders": [{"order": "the ground state's order (spins opposed in 1/3 of the Co–Co pairs at 2.96 Å)", "energy_meV_per_magnetic_atom": -15.3}, {"order": "parallel spins (0.8 μB on Co)", "energy_meV_per_magnetic_atom": 0}, {"order": "spins opposed in half of the Co–Co pairs at 2.96 Å", "energy_meV_per_magnetic_atom": 46}, {"order": "spins opposed in 2/3 of the Co–Co pairs at 2.96 Å (0.9 μB on Co)", "energy_meV_per_magnetic_atom": 100}]}, "ground_state": {"method": "r²SCAN", "program": "dft", "energy_above_hull_meV_per_atom": 108}, "notes_on_the_results": {"notes": ["By their coarse meshes of k-points, the list's energies can be several meV off.", "Spins are opposed in 1/3 of the Co–Co pairs at 2.97 Å and in 2/3 at 4.21 Å. The spins form alternating (100) layers, 3.0 Å apart.", "This is the lowest state found from seven collinear starts. The list's distances and energies, per Co, are from rougher runs with fewer k-points, on the structure relaxed from parallel spins. With the two compared states relaxed and with the full k-points, this state lies 31 meV per Co below parallel spins. The list leaves out further states, from +80 up.", "In its magnetic order, a distortion strains the crystal by up to 2.5%, which is averaged out in the structure that is given."]}}